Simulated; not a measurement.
{"formula": "PdPaBr6", "space_group": "C2/m", "property": "electric field gradients and quadrupole couplings", "method": {"name": "r²SCAN+rVV10", "program": "dft", "known_error": "In our tests on 74 crystals, none a known magnet or with a U, 83 quadrupole couplings lay typically 10% from the measured ones, but small ones can be far off, and in four salts with nearly degenerate d orbitals Fe's Mössbauer splittings were mostly 1.6 to 3 times too large."}, "notes": ["The gradients are for atoms at rest. Vzz is the tensor's principal value of largest size. A coupling is the size of eQVzz/h, for the isotope's tabulated quadrupole moment Q (Stone, IAEA, INDC(NDS)-0833, 2021). A site's number counts its element's sites in the structure's order.", "Spin–orbit coupling is left out, which can move the gradients at and beside Pa. In our tests it moved some heavy elements' by next to nothing, and Bi's in Bi₂Se₃ by over half.", "The gradients are those of the magnetic state, whose order, uneven filling of the orbitals or slight distortion can give a site a gradient or an asymmetry that the structure's symmetry forbids. Where it makes a site's atoms differ, the largest is given. An NQR line leaves out the hyperfine field of that order, which would split it.", "The remaining notes are on the crystal's structure and ground state.", "Few compounds of Pa have been made, so a missing competing phase is likelier than usual.", "Without a U, the gap in r²SCAN+rVV10 of a compound with moments on an open d shell can be several times too narrow.", "r²SCAN+rVV10 can choose the wrong magnetic order, or give one to a crystal that really has none."], "caution": "Some of these results are doubtful; see the notes after them.", "values": {"sites": {"Pd": {"Vzz_1e21_V_per_m2": null}, "Pa": {"Vzz_1e21_V_per_m2": null}, "Br1": {"Vzz_1e21_V_per_m2": 11.6, "asymmetry": 0.06, "Vzz_axis": "towards a neighbouring Pa", "isotope": "79Br", "quadrupole_coupling_size_MHz": 86.2, "highest_NQR_line_MHz": 43.1}, "Br2": {"Vzz_1e21_V_per_m2": 18.5, "asymmetry": 0.89, "Vzz_axis": "towards a neighbouring Pd", "isotope": "79Br", "quadrupole_coupling_size_MHz": 138, "highest_NQR_line_MHz": 77.5}}}, "structure": {"cell": {"a": 6.894, "b": 11.561, "c": 7.329, "beta": 121.89}, "sites": [["Pd", "2a", 0, 0, 0], ["Pa", "2c", 0, 0, 0.5], ["Br", "4i", 0.4566, 0, 0.7287], ["Br", "8j", -0.0019, 0.1684, 0.7621]], "relaxed_in": "r²SCAN+rVV10", "starting_structure": "a calculated one from the Alexandria database"}, "ground_state": {"method": "r²SCAN+rVV10", "program": "dft", "energy_above_hull_meV_per_atom": 27, "magnetic_order": "antiferromagnetic"}, "notes_on_the_results": {"notes": ["In 10²¹ V/m², Vzz comes out as −18.7 (asymmetry 0.00) at Pd. That isn't given as a value, since it's what is left of large parts that cancel, on which our codes have disagreed.", "In 10²¹ V/m², Vzz comes out as −7.35 (asymmetry 0.90) at Pa. That isn't given as a value, since the f shell may be partly filled, and this calculation can't be relied on for which of its orbitals are filled.", "By Löwdin's projections, Br1's p orbital along the axis of Vzz holds 1.65 electrons, and the two across it 1.78 each on average; Br2's p orbital along the axis of Vzz holds 1.66 electrons, and the two across it 1.76 each on average. These counts move charge from anions to cations, so they compare only between sites with like neighbours, and to about 0.03 electron. In our tests an imbalance of under 0.2 electron followed the gradient poorly.", "Where the asymmetry is near 1, Vzz's sign and axis say little.", "The remaining notes are on the crystal's structure and ground state.", "The crystal's relaxation moved far from the starting structure."]}, "run_times": {"this_property": ["r²SCAN+rVV10 single point with electric field gradients (16 atoms, 108 k-points, spin-polarised): 31 s on 16 vCPUs (Intel Xeon).", "r²SCAN+rVV10 single point (16 atoms, 108 k-points, spin-polarised): 25 s on 16 vCPUs (AMD EPYC).", "Together these used 15 vCPU-minutes."]}}